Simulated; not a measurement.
{"formula": "Ba2VSi2O8", "space_group": "P4bm", "property": "vacancy", "of": {"defect": "V vacancy", "charge": 0}, "method": {"name": "r²SCAN+U (U = 1 eV on V) supercell, relaxed in a fixed cell", "program": "dft", "known_error": ""}, "notes": ["Only the neutral defect was calculated, though in a crystal with a gap a charged one may cost less.", "The remaining notes are on the crystal's structure and ground state.", "r²SCAN+U can choose the wrong magnetic order, or give one to a crystal that really has none.", "A U can give moments to a compound with one d electron that really has none, as it does the metal SrVO₃, and VO₂, whose ions really pair."], "caution": "The crystal's structure or ground state is in some doubt; see the notes after the results.", "values": {"formation_energy_with_its_atom_put_in_its_element_eV": null, "element_as": null, "change_of_net_moment_muB": null}, "structure": {"cell": {"a": 8.506, "c": 5.229}, "sites": [["Ba", "4c", 0.1717, 0.6717, 0], ["V", "2a", 0, 0, 0.461], ["Si", "4c", 0.3704, 0.8704, 0.4778], ["O", "2a", 0, 0, 0.7722], ["O", "2b", 0.5, 0, 0.3656], ["O", "4c", 0.3714, 0.8714, 0.7826], ["O", "8d", 0.0775, 0.2055, 0.3456]], "relaxed_in": "r²SCAN+U (U = 1 eV on V)", "starting_structure": "a measured one from the Crystallography Open Database"}, "ground_state": {"method": "r²SCAN+U", "program": "dft", "energy_above_hull_meV_per_atom": 0, "magnetic_order": "antiferromagnetic", "kind_of_order_is_decided_in_this_method": false}, "notes_on_the_results": {"notes": ["Its energy isn't settled. Of the 35 atoms over 5.2 Å away, it moves 2 by more than the 0.5 Å that is allowed. The largest such move is O's 0.57 Å, so the supercell may be too small for it, or the crystal unstable. In a supercell of 78 atoms that repeats every 10.0 Å, the calculation gave 8.65 eV for the vacancy, against V's fitted energy. The cell's net moment changed by 1.00 μB. A lone vacancy's energy in this crystal may be very different, so nothing here counts as a value. A learned potential (PET-OMat) gave DFT its first guess. Five further starting structures for DFT had a new bond or two between the vacancy's anions, or one anion moved into the empty site. Those gave no clearly lower form.", "The remaining notes are on the crystal's structure and ground state.", "The magnetic order is undecided, since the lowest states are too close to rank with confidence.", "The gap depends on the order: in r²SCAN+U and on the same k-points, another state, with a net moment of 1.0 μB per formula unit, has a gap that is 0.10 eV narrower."]}, "run_times": {"this_property": ["The learned potential PET-OMat, relaxations of a supercell with a vacancy (77 atoms, 1 defect position): 4.0 min on 16 vCPUs (AMD EPYC).", "r²SCAN+U relaxation in a fixed cell, 13 runs (9 k-points, spin-polarised): from 2.2 min (77 atoms, 10 steps) to 10 min (77 atoms, 40 steps) on 16 vCPUs (AMD EPYC), summing to 70 min.", "r²SCAN+U single point (26 atoms, 27 k-points, spin-polarised): 47 s on 4 vCPUs (AMD EPYC).", "r²SCAN+U single point, 4 runs (spin-polarised): from 16 s (26 atoms, 48 k-points) to 1.7 min (78 atoms, 16 k-points) on 16 vCPUs (AMD EPYC), summing to 4.3 min.", "Together these used 21 vCPU-hours.", "Its runs, timed or not, include those on the perfect crystal, but not any shared ones behind its element's energy."]}}